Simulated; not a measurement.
{"formula": "YMnAl5", "space_group": "P4/mmm", "property": "altermagnetism and spin splitting", "method": {"name": "r²SCAN", "program": "dft", "known_error": "Its classing of a given order agreed with a second analysis for all 137 antiferromagnets in our tests, so it is as sure as the calculated order and structure."}, "notes": ["In the calculated order, spins are opposed in all of the Mn–Mn pairs at 4.30 Å and in none at 6.08 Å. The real crystal's pattern can be another.", "The remaining notes are on the crystal's structure and ground state.", "r²SCAN can give a metal moments that are too large, or that the real one lacks, and can choose the wrong order."], "values": {"is_altermagnet": false, "largest_spin_moment_within_a_sphere_μB": 2.66}, "structure": {"cell": {"a": 4.298, "c": 6.886}, "sites": [["Y", "1a", 0, 0, 0], ["Mn", "1b", 0, 0, 0.5], ["Al", "1c", 0.5, 0.5, 0], ["Al", "4i", 0, 0.5, 0.307]], "relaxed_in": "r²SCAN", "starting_structure": "a calculated one from the Alexandria database"}, "ground_state": {"method": "r²SCAN", "program": "dft", "energy_above_hull_meV_per_atom": 70, "magnetic_order": "antiferromagnetic"}, "notes_on_the_results": {"notes": ["It isn't an altermagnet, since a translation takes one spin's atoms to the other's, which makes the two spins' bands the same at every k-point. None of the orders that were searched is one."]}}